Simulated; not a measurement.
{"formula": "WMoSe4", "space_group": "Cmm2", "property": "spin–orbit splittings at the band edges", "method": {"name": "r²SCAN with spin–orbit coupling", "program": "dft", "known_error": "In our tests on 11 semiconductors with no atom heavier than tellurium, r²SCAN's split-off energies were typically 5% under the measured ones (in Carrier and Wei, arXiv:cond-mat/0403409), while its gaps are usually too narrow, and its spin splittings have had only one test against measurement (Sakano et al., arXiv:1205.3005)."}, "notes": ["The bands, and so the gap, were made self-consistent with spin–orbit coupling, with no atom moved.", "Coordinates of k are in the reciprocal axes of the conventional cell."], "caution": "The crystal's structure or ground state is in some doubt; see the notes after the results.", "values": {"r²SCAN_gap_without_the_coupling_eV": 1.1, "r²SCAN_gap_with_the_coupling_eV": 1.06, "valence_top_at": "zone-boundary point k = (0, 1, 0)", "conduction_bottom_at": "near k = (0.21, 0, 0.5)", "valence_spin_splitting_meV": 0, "valence_spin_splitting_coefficient_α_eV_Å": "under 0.05", "conduction_spin_splitting_meV": 20}, "measured": ["Measured on Mo0.5W0.5Se2 (monolayer, P63/mmc): optical gap 1.63 eV (monolayer, 12 K, photoluminescence).", "Measured on Mo0.5W0.5Se2 (monolayer, P63/mmc): optical gap 1.65 eV (monolayer, 12 K, photoluminescence).", "Measured on Mo0.5W0.5Se2 (monolayer, P63/mmc): optical gap 1.57 eV (monolayer, 300 K, photoluminescence)."], "structure": {"cell": {"a": 3.311, "b": 13.329, "c": 5.713}, "sites": [["W", "2a", 0, 0, 0], ["Mo", "2b", 0, 0.5, 0.4978], ["Se", "4e", 0, 0.1247, 0.3323], ["Se", "4e", 0, 0.3756, 0.8327]], "relaxed_in": "r²SCAN+rVV10", "starting_structure": "a calculated one from the Open Quantum Materials Database"}, "ground_state": {"method": "r²SCAN+rVV10", "program": "dft", "energy_above_hull_meV_per_atom": 6, "magnetic_order": "none"}, "notes_on_the_results": {"notes": ["Without the coupling, neither edge is a threefold level that lies clear of the other bands, so no split-off energy is given.", "Spins at the valence edge: the band's two branches lie within 1 meV of each other. Near the zone-boundary point k = (0, 1, 0) they have no splitting that is linear in k, or one with a coefficient under 0.05 eV Å.", "Spins at the conduction edge: the band's two branches lie 20 meV apart, with their spins along [0 1 0]. The edge is a valley away from the k-points at which time reversal makes them meet, so it has no linear coefficient. Of such points the band comes nearest to the edge at the zone-boundary point k = (0, 0, 0.5), 214 meV higher, near which its branches part by 2αk, with α of 0.08 eV Å across [0 0 1] and next to nothing along it.", "The remaining notes are on the crystal's structure and ground state.", "Another structure of this formula, one from the Materials Project in space group P-6m2, lies 5 meV per atom below the crystal.", "At its size, the gap in r²SCAN+rVV10 is typically 20 to 40% too narrow, by our tests, and can be under half the real one."]}, "run_times": {"this_property": ["r²SCAN single point, 2 runs (6 atoms): 8 s (80 k-points) and 12 s (360 k-points) on 4 vCPUs (AMD EPYC).", "r²SCAN single point with band energies, 3 runs (6 atoms, 80 k-points): from 9 s (bands at 10 k-points) to 15 s (bands at 100 k-points) on 4 vCPUs (AMD EPYC), summing to 34 s.", "r²SCAN+SOC single point with band energies (6 atoms, 80 k-points, with a search for the band edges over many further k-points): 18 s on 16 vCPUs (AMD EPYC).", "Together these used 8.4 vCPU-minutes."]}}